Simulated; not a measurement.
{"step": "Ru(dmbd)(CO)3* → Ru(dmbd)(CO)2* + CO*", "covered_by": "CH3*, 10 in the cell, or 6.2 a nm²", "abbreviations": {"dmbd": "2,3-dimethylbutadiene, C6H10"}, "face": "RuAl(100)", "about": "Part of a network of reactions for the thermal atomic layer deposition of RuAl on itself. The slab was cut from the crystal at rev-vdW-DF2's lattice (a = 2.993 Å), and is 8.8 Å thick, with its lowest 57% of atoms held and Al outermost. In rev-vdW-DF2 it had the lowest surface energy of 8 endings of 5 low-index faces that aren't polar, each in its smallest cell, at chemical potentials midway between those of the film's equilibria with its two neighbouring solids. In rev-vdW-DF2's tests of this slab with Cl, CO and an adatom, a finer k-mesh than the energies' moved an energy of adsorption by up to 0.02 eV (0.9%), a wider cell (where the site was the same) by 0.02 eV (0.9%), and more held layers by 0.02 eV (1.2%), where the percentages are of those energies' mean size.", "method": "Plane-wave PAW DFT in our DFT code. rev-vdW-DF2 made the structures and vibrations, from starts that learned potentials proposed, and r²SCAN+rVV10, optB88-vdW and RPBE are single points on those structures. optB88-vdW is close kin to rev-vdW-DF2, so their agreement shows little. RPBE has no dispersion, so it binds large fragments too weakly, to the slab and to each other. A star marks what is adsorbed. Energies are electronic, with no zero-point energy unless they say so. PET-MAD ran with D3 dispersion. The slab is Al72Ru54, with its lowest 72 atoms held, in a cell of 1.61 nm² by 30 Å, with a dipole correction. Its k-mesh is 2×2 shifted for structures and 3×3 for energies, which are extrapolated from a Gaussian smearing of 0.2 eV. Each energy had a search for lower electronic states. rev-vdW-DF2's also tested for a magnet, and the other methods have spin only where it found one. In a bond or a structure the slab's atoms are marked (s) and the layer's (l), and z is from the slab's highest atom under the layer alone. Atoms count as bonded within 1.22 times the sum of their covalent radii plus 0.1 Å, and hollows of different stacking aren't told apart. Wavenumbers are with the slab held still, so by the reduced mass the stretch of a bond to one of its atoms is too low, by up to about half where that atom is much the lighter. The layer is held still too, so the stretch of a heavy atom's bond to one of its light atoms can be several times too low. The layer's copies are spectators, and whatever the equation names is added to them. Every structure has that same count, which stay whole on the slab but are arranged anew, and its energy is taken against the layer alone, as its own search arranged it, which needn't be the lowest way. What is added can squeeze the spectators into the rest of a small cell, which can cost more than on a wide face at this coverage. Only a metal atom that is added, bare or in a complex, may bond to spectators, and not if one of its ligands is their like. Any other bond to one counts as another species, and so as another step. Whether such a layer would form, or last at a process's temperature, isn't tested here. Each reactant and product is at its lowest found, in a cell of its own with the whole layer. But Ru(dmbd)(CO)3* was sought by landing the free molecule, so a lower form may lie behind a barrier. A path may pass through such a form, and the values still count from the given one.", "the_layer_alone_in_rev-vdW-DF2": {"copies_by_their_bonds": {"C to 1 Al": 10}}, "search": "The learned potential PET-MAD began 18 scans and 40 guesses with the bonds half made, tried tops in 128 further arrangements of the spectators, and refined the lowest. DFT tried 3 of its lowest paths, and a lower one may exist. Moves between sites, of the spectators too, are taken to be faster than the step.", "known_errors": ["Against 15 barriers of small molecules on Ru, Rh, Ir and NiAl, derived from measurements (three are those of functionals that match molecular beams, one of them RPBE), the mean absolute error was 0.41 eV (46% of the mean size) in rev-vdW-DF2, 0.50 (55%) in r²SCAN+rVV10, 0.35 (39%) in optB88-vdW and 0.16 (18%) in RPBE. On average rev-vdW-DF2 put the 7 from the gas 0.56 eV (77%) too low, the 5 splittings on the surface 0.29 eV (31%) too low and the 3 recombinations 0.28 eV (22%) too high. In rev-vdW-DF2, 29 differences between them of over 0.2 eV (0.87 on average) were 58% off, and 86% had the right sign. So rev-vdW-DF2 missed our pass mark (0.2 eV and 25%, with differences under 50% off and 85% right in sign). RPBE met it. Trends between faces are barely tested. No measured case had a halogen, a precursor or a large ligand, or was on Mo or a silicide.", "In all 26 whole reactions that were checked against tabulated enthalpies (of metal halides, carbonyls and RuO₄), all four methods put the way from the gaseous precursor to the film too far uphill, by a mean 1.6 to 1.9 eV a molecule (47% to 57% of the mean size). Their spread doesn't show this error, and how it's shared among the steps is unknown.", "That check is of clean faces. Among spectators only two values were checked, water's binding among O on Ru and CO's barrier to burning among O on Rh (with 0.44 of a layer, against the measured 0.5), and the mean absolute error was 0.18 eV (20% of the mean size) in rev-vdW-DF2, 0.33 (37%) in r²SCAN+rVV10, 0.18 (21%) in optB88-vdW and 0.27 (30%) in RPBE. These are too few for a pass.", "A lower arrangement may exist. A fragment that is no step's reactant has seldom had such a start.", "Of 161 random states and tops on covered faces, a search twice as long from another seed found one lower by over 0.1 eV for 29 (18%), by 1.12 eV at most, and only a higher one for 25. It found one for 1 of the 2 that had none.", "In 14 random cases with no spin in the narrower cells, VASP's r²SCAN+rVV10 gave the saddles' heights over their two ends within 0.008 eV of this program's on average (1.0% of their mean size), and 0.04 eV at worst."], "outcome": "The top is a saddle that was converged on DFT's forces, with a negative curvature along its mode. DFT relaxations from its two sides gave the structures before and after it. Those could stop at 0.05 eV/Å, so either may be a shelf and no true minimum. It's the highest point of a path of several stages, not all of which DFT followed. The reactants are still whole on both sides of this saddle, so it only changes how they're bound. ", "top_above_the_reactants_eV": {"covered": {"rev-vdW-DF2": 1.28, "r²SCAN+rVV10": 1.27, "optB88-vdW": 1.34, "RPBE": 2.87, "range": "1.60 eV, 95% of their mean size (0.07 eV without RPBE)"}, "clean": {"rev-vdW-DF2": 0.83, "r²SCAN+rVV10": 0.89, "optB88-vdW": 0.89, "RPBE": 0.96}}, "top_above_the_free_molecule_eV": {"covered": {"rev-vdW-DF2": 0.64, "r²SCAN+rVV10": 0.43, "optB88-vdW": 0.47, "RPBE": 3.4, "range": "2.97 eV, 240% of their mean size (0.21 eV without RPBE)", "signs": "agree"}, "clean": {"rev-vdW-DF2": -0.57, "r²SCAN+rVV10": -0.5, "optB88-vdW": -0.7, "RPBE": 1.1}}, "rates": {"about": "By transition-state theory, at kT/h over the highest in free energy of the top and the two sides, with no tunnelling, diffusion or count of equivalent paths. Where two fragments meet, a constant is per site, and is to be multiplied by both coverages. The adsorbate's atoms vibrate harmonically on a rigid slab, with imaginary modes and those under 50 cm⁻¹ raised to that, which understates the entropy of what is loosely bound. They leave out the layer's own vibrations and the entropy of its arrangements. The products apart have no energy here, so no rise to them is counted.", "°C": [200, 300, 400], "forward": {"rev-vdW-DF2_zero_point_change_to_the_top_eV": -0.06, "rev-vdW-DF2_prefactor_over_the_top_at_300_°C_per_s": "1.2e+11", "log10_rate_constant_per_s": {"rev-vdW-DF2": [-2.0, 0.3, 1.9], "r²SCAN+rVV10": [-1.9, 0.4, 2.0], "optB88-vdW": [-2.6, -0.2, 1.5], "RPBE": [-18.9, -13.7, -10.0], "range": [17.0, 14.1, 12.0], "range_without_RPBE": [0.7, 0.6, 0.5]}}, "from_the_gas": {"about": "Of an ideal gas that is trapped at every collision, and then either leaves or takes this step, on 15 sites a nm². It assumes a free way to where the path begins, which may be a ready hole in the layer, so the real chance may be orders of magnitude lower.", "collisions_per_site_and_s_at_10_Pa": [4900.0, 4500.0, 4100.0], "log10_chance_per_collision_if_the_way_in_is_free": {"rev-vdW-DF2": [-14.1, -12.8, -11.9], "r²SCAN+rVV10": [-11.8, -10.9, -10.3], "optB88-vdW": [-12.3, -11.3, -10.6], "RPBE": [-43.5, -37.1, -32.5], "range": [31.7, 26.2, 22.2], "range_without_RPBE": [2.3, 1.9, 1.6]}}}, "in_rev-vdW-DF2": {"apart": {"Ru(dmbd)(CO)3*": "O to 1 Al"}, "along_the_path": {"before": {"eV_against_the_top_on_the_structures_mesh": -0.44, "parting_Ru1–C22_Å": 1.97, "bonded": "C to 1 Al; O to 1 Al"}, "top": {"eV_against_the_top_on_the_structures_mesh": 0.0, "parting_Ru1–C22_Å": 2.07, "bonded": "Ru to 1 Al; C to 2 Al; O to 1 Al"}, "after": {"eV_against_the_top_on_the_structures_mesh": -0.3, "parting_Ru1–C22_Å": 2.17, "bonded": "Ru to 2 Al; C to 1 Al; C to 2 Al and 1 Ru; O to 1 Al"}}, "at_the_top": {"bonds_to_the_slab_Å": {"Ru1–Al(s)": [2.91], "C22–Al(s)": [2.12, 2.41], "O23–Al(s)": [1.86]}, "own_bonds_Å": {"Ru1–C2": 2.2, "Ru1–C5": 2.26, "C2–C5": 1.45, "C5–C6": 1.5, "Ru1–C10": 2.25, "C5–C10": 1.42, "Ru1–C11": 2.22, "C10–C11": 1.45, "C10–C14": 1.5, "Ru1–C18": 1.92, "C18–O19": 1.15, "Ru1–C20": 1.91, "C20–O21": 1.15, "Ru1–C22": 2.07, "C22–O23": 1.27}, "bader_charge_e": -1.26, "bader_charges_e": {"Ru1": 0.7, "C2": -0.25, "C5": -0.07, "C6": 0.04, "C10": -0.06, "C11": -0.24, "C14": 0.03, "C18": 0.97, "O19": -1.1, "C20": 0.93, "O21": -1.11, "C22": 0.06, "O23": -1.29}, "work_function_eV": {"the_layer_alone": 5.01, "with_it": 4.45}, "wavenumbers_cm-1": "40i 41 52 62 77 80 93 99 102 125 150 167 184 195 208 282 317 342 356 383 387 416 431 442 446 466 482 485 522 526 561 568 571 704 720 737 882 887 920 981 987 1007 1015 1047 1178 1233 1307 1310 1364 1369 1407 1413 1425 1435 1443 1451 1471 1971 2024 2854 2918 2938 2941 3001 3006 3034 3039 3066 3097", "to_the_nearest_spectators_Å": ["H12–H(l) 2.02", "O23–H(l) 2.24", "H12–H(l) 2.33"], "structure_Å": "Ru1 0.00 0.00 2.62; C2 1.21 1.79 2.24; H3 2.02 1.56 1.52; H4 0.75 2.78 2.12; C5 1.49 1.39 3.61; C6 1.26 2.34 4.75; H7 0.92 1.83 5.67; H8 2.20 2.86 4.98; H9 0.52 3.10 4.49; C10 1.95 0.06 3.76; C11 2.10 -0.71 2.54; H12 2.40 -1.75 2.68; H13 2.65 -0.22 1.72; C14 2.25 -0.56 5.09; H15 2.14 -1.66 5.04; H16 3.30 -0.35 5.35; H17 1.61 -0.18 5.90; C18 -0.64 -1.35 3.83; O19 -1.02 -2.07 4.65; C20 -1.42 1.12 3.22; O21 -2.13 1.88 3.73; C22 -1.02 -1.02 1.13; O23 -2.11 -1.62 1.42; Al(s) -0.49 0.55 -0.19; Al(s) -2.81 -1.75 -0.30; H(l) 2.23 -3.69 2.14; H(l) -3.58 -0.11 2.18; H(l) 4.69 -2.03 2.31"}}, "notes": ["In RPBE the reactant lies above the free molecule at this structure, so barriers and rates from that state mean little there."], "run_times": ["a search for a fragment's layers with the learned potential PET-MAD (214 atoms): 13,337 s on 16 vCPUs (Intel Xeon).", "anneals by molecular dynamics, and relaxations with a learned potential, and not DFT (166 atoms): 128 s on one shared H100.", "relaxations with a learned potential, and not DFT (166 atoms): 1 s on one shared H100.", "rev-vdW-DF2 relaxation of a slab in our DFT code, 4 runs (166 atoms): 156 to 810 s each on 16 vCPUs (AMD EPYC, Intel Xeon).", "rev-vdW-DF2 single point on a slab in our DFT code, with a search for lower electronic states, 4 runs (166 to 189 atoms): 47 to 660 s each on 16 vCPUs (AMD EPYC, Intel Xeon).", "a search for a fragment's poses with the learned potential PET-MAD (149 atoms): 1,416 s on 16 vCPUs (AMD EPYC).", "a search for a step's saddles with the learned potential PET-MAD, 2 runs (149 to 189 atoms): 5,298 to 6,621 s each on 16 vCPUs (AMD EPYC).", "a search for a fragment's poses among spectators with the learned potential PET-MAD (189 atoms): 1,583 s on 16 vCPUs (AMD EPYC).", "rev-vdW-DF2 search for a saddle and its ends in our DFT code, with the learned potential PET-MAD choosing the steps (189 atoms): 12,460 s on 16 vCPUs (AMD EPYC).", "r²SCAN+rVV10 single point on a slab in our DFT code, with a search for lower electronic states, 2 runs (166 to 189 atoms): 341 to 462 s each on 16 vCPUs (Intel Xeon).", "optB88-vdW single point on a slab in our DFT code, with a search for lower electronic states, 2 runs (166 to 189 atoms): 105 to 135 s each on 16 vCPUs (AMD EPYC, Intel Xeon).", "RPBE single point on a slab in our DFT code, with a search for lower electronic states, 2 runs (166 to 189 atoms): 132 to 164 s each on 16 vCPUs (AMD EPYC, Intel Xeon).", "rev-vdW-DF2 force constants of an adsorbate by finite differences in our DFT code, 4 runs (189 atoms): 1,024 to 5,356 s each on 16 vCPUs (AMD EPYC, Intel Xeon)."]}